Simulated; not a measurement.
{"material": "La₂Sb on AlGaAs₂(001)", "family": "metallic compounds on III–V and II–VI semiconductors", "design": {"semiconductor": "AlGaAs2", "face": "(001)", "contact": "La2Sb"}, "name": "La₂Sb on AlGaAs₂(001)", "semiconductor": "AlGaAs2", "semiconductor_face": "(001)", "contact": "La2Sb", "contact_structure": "relaxed from COD 2106121", "contact_space_group": "I4/mmm", "spin": "none, so any magnetic order is left out", "terminating_element": null, "segregated_element": null, "method": "Periodic cells of alternating semiconductor and contact, each with two interfaces and its own orientation of the contact, which takes the strain. The learned potential PET-MAD chose each cell's endings and arrangement. Our DFT code then relaxed all but the semiconductor's middle in r²SCAN (PAW, 480 eV). A barrier joins r²SCAN's Fermi level to the bulk's HSE06 band edges through the electrostatic potential in that middle, with spin–orbit coupling in the valence edge. It and the interface energy are means of the cell's two interfaces. The interface energy is against the bulk semiconductor and the strained contact, whose strain energy is the learned potential's, at the chemical potentials given, which are in the middle of any range that is left free, and against the pure element for any added atoms. That with no reservoir has each cell at the potentials that favour it least, of those that the two crystals allow with the difference between the two mixed elements held as given. A relaxation has settled once its forces are under 0.12 eV/Å and the next step promises under 0.03 eV, or once they are under 0.35 eV/Å and two steps have gained under 0.03 eV.", "check_against_measurements": {"summary": "This method failed its comparison with measurements on such contacts. Against 47 published barriers of cleanly laid contacts on III–V crystals, nearly all pure metals and two on an antimony-covered face, it was 0.30 eV off (root mean square), and 0.19 eV too low on average. The difference between two contacts on one crystal was 0.22 eV off, which is worse than the 0.17 eV of predicting none, though the difference between two semiconductors under one metal did beat that. These compounds, the ordered alloys and interface energies are unchecked. So these values are this method's, and aren't known to be a real contact's.", "properties": {}}, "notes": ["arsenic's chemical potential is against its layers as r²SCAN relaxed them, which lie much further apart than in grey arsenic", "every interface is clean and at 0 K; the search lets the outer 3 to 4 Å of each crystal mix, which for a reactive metal can take up most or all of the contact, as that may be only 11 Å thick", "the search is short and can miss the lowest arrangement, and the barriers have no image lowering or band bending", "the k-mesh is shifted to leave out the zone's centre, so states at a band's very edge aren't sampled; a negative barrier means that the Fermi level lies in the band, and its size is rough", "VASP supplied the band edges' small steps from the k-mesh to the true extrema, and the spin–orbit shift", "the two mixed elements' chemical potentials differ as the energies of formation of AlAs and GaAs do, or as nearly as the contact allows", "AlGaAs₂ is an ordered crystal, which stands for the alloy with equal parts", "a parent compound's calculated gap is 0.2 to 0.4 eV too narrow, so this crystal's is probably narrower than the real alloy's"], "caution": "Some of these results are doubtful; see the notes after them.", "electron_barrier_eV": 0.61, "hole_barrier_eV": 1.13, "hse06_band_gap_eV": 1.74, "interface_energy_J_per_m2": -1.28, "interface_energy_with_no_reservoir_J_per_m2": -0.58, "values_are": "means over the cells", "cells_without_a_result": 0, "barrier_standard_error_eV": 0.18, "barrier_standard_error_is": "from the difference between a cell's two interfaces", "chemical_potentials_against_the_elements_eV": {"Al": -0.79, "Ga": -0.45, "As": -0.45, "La": -0.81, "Sb": -1.62}, "cells": [{"contact_face": "(001)", "contact_strains_percent": [-3.5, -3.5], "area_angstrom2": 80.6, "formula": "Al20As45Ga20La38Sb16", "electron_barrier_eV": 0.61, "hole_barrier_eV": 1.13, "interface_energy_J_per_m2": -1.28, "rough_electron_barriers_at_the_semiconductors_upper_and_lower_faces_from_the_field_in_its_middle_eV": [0.43, 0.78], "k_mesh": [4, 4, 1], "largest_force_eV_per_angstrom": 0.082, "relaxation_settled": true, "thickest_mixed_layer_angstrom": 4.3, "contact_atoms": 54, "contact_atoms_over_3.6_angstrom_from_the_semiconductors": 34, "structure_from_the_learned_potential": {"lattice_angstrom": [[4.015, 8.029, 0.0], [-8.029, 4.015, 0.0], [-1.926, 3.169, 45.791]], "species": ["Sb", "Sb", "Sb", "Sb", "As", "As", "La", "As", "La", "La", "La", "La", "As", "As", "As", "Al", "La", "Al", "Al", "Al", "Al", "As", "As", "As", "As", "As", "Ga", "Ga", "Ga", "Ga", "Ga", "As", "As", "As", "As", "As", "Al", "Al", "Al", "Al", "Al", "As", "As", "As", "As", "As", "Ga", "Ga", "Ga", "Ga", "Ga", "As", "As", "As", "As", "As", "Al", "Al", "Al", "Al", "Al", "As", "As", "As", "As", "As", "Ga", "Ga", "Ga", "Ga", "Ga", "As", "As", "As", "As", "As", "Al", "Al", "Al", "Al", "Al", "As", "As", "As", "As", "As", "La", "Ga", "Ga", "La", "La", "Ga", "Ga", "Ga", "As", "As", "As", "As", "La", "La", "La", "La", "La", "Sb", "Sb", "Sb", "Sb", "La", "La", "La", "La", "La", "La", "La", "La", "Sb", "Sb", "Sb", "Sb", "La", "La", "La", "La", "La", "La", "La", "La", "Sb", "Sb", "Sb", "Sb", "La", "La", "La", "La", "La", "La", "La", "La"], "cartesian_positions_angstrom": [[-3.902, 2.429, -16.651], [-0.025, 0.753, -16.517], [-1.994, 6.752, -15.877], [2.096, 4.402, -15.565], [-6.448, 3.812, -14.528], [1.87, 7.995, -13.694], [-4.168, 2.109, -13.447], [-1.964, 3.932, -13.251], [0.2, 1.924, -13.074], [-3.853, 6.268, -12.933], [-0.016, 5.998, -12.682], [-4.093, 10.28, -12.372], [-1.876, 8.332, -11.652], [1.946, 3.999, -11.426], [-5.624, 4.11, -11.331], [1.838, 8.506, -11.266], [-2.192, 3.493, -10.158], [-2.045, 6.514, -10.047], [1.919, 6.118, -9.93], [-1.817, 10.146, -9.878], [-5.987, 6.083, -9.85], [-0.066, 1.974, -8.641], [-3.991, 10.056, -8.641], [-0.09, 5.996, -8.558], [-3.953, 6.048, -8.516], [0.083, 9.94, -8.433], [-0.012, 0.021, -7.167], [0.008, 3.917, -7.126], [-3.994, 8.073, -7.106], [-4.023, 3.966, -7.044], [-0.01, 7.972, -7.019], [-6.054, 4.024, -5.689], [2.01, 4.026, -5.701], [2.035, 8.012, -5.676], [-1.988, 4.011, -5.671], [-2.023, 8.03, -5.652], [-2.007, 10.037, -4.256], [-6.022, 6.022, -4.256], [2.007, 6.022, -4.256], [-2.007, 2.007, -4.256], [-2.007, 6.022, -4.256], [0.0, 10.037, -2.844], [-4.015, 6.022, -2.844], [-4.015, 10.037, -2.844], [0.0, 2.007, -2.844], [0.0, 6.022, -2.844], [-4.015, 4.015, -1.422], [-4.015, 8.029, -1.422], [0.0, 0.0, -1.422], [0.0, 4.015, -1.422], [0.0, 8.029, -1.422], [-6.022, 4.015, 0.0], [2.007, 4.015, 0.0], [2.007, 8.029, 0.0], [-2.007, 4.015, 0.0], [-2.007, 8.029, 0.0], [-2.007, 10.037, 1.411], [-6.022, 6.022, 1.411], [2.007, 6.022, 1.411], [-2.007, 2.007, 1.411], [-2.007, 6.022, 1.411], [0.0, 10.037, 2.822], [-4.015, 6.022, 2.822], [-4.015, 10.037, 2.822], [0.0, 2.007, 2.822], [0.0, 6.022, 2.822], [-4.015, 4.015, 4.245], [-4.015, 8.029, 4.245], [0.0, 0.0, 4.245], [0.0, 4.015, 4.245], [0.0, 8.029, 4.245], [-6.004, 4.004, 5.684], [2.008, 3.99, 5.715], [1.996, 8.075, 5.647], [-2.022, 3.994, 5.734], [-2.003, 8.026, 5.644], [1.927, 6.088, 6.993], [-1.966, 10.013, 7.052], [-2.142, 6.062, 7.071], [-2.044, 1.956, 7.149], [-5.918, 5.964, 7.132], [-4.038, 9.994, 8.373], [-0.104, 5.984, 8.477], [0.052, 1.936, 8.585], [-0.033, 9.999, 8.675], [-4.014, 6.032, 8.737], [1.966, 4.175, 9.724], [-7.273, 3.79, 9.82], [0.455, 7.871, 9.995], [-1.991, 3.984, 9.988], [-2.361, 8.281, 10.237], [-4.941, 3.8, 10.588], [2.601, 7.686, 10.974], [0.382, 2.054, 11.225], [-1.943, 5.922, 12.38], [2.4, 5.528, 12.441], [-1.746, 1.796, 12.629], [-1.614, 9.769, 12.881], [0.321, 7.669, 13.291], [-3.585, 11.745, 13.404], [-3.692, 3.886, 13.557], [0.156, 3.806, 13.594], [-3.747, 7.882, 13.861], [-5.873, 5.745, 15.707], [-1.882, 3.733, 16.408], [-3.924, 9.779, 16.486], [0.108, 7.65, 16.571], [-2.907, 6.676, 17.184], [1.163, 4.669, 17.158], [-4.935, 2.642, 16.978], [-0.9, 0.753, 17.03], [0.124, 7.709, 19.765], [-3.892, 9.722, 19.722], [-1.891, 3.695, 19.693], [-5.901, 5.697, 19.63], [-2.903, 6.703, 20.472], [1.125, 4.686, 20.466], [-4.902, 2.701, 20.401], [-0.873, 0.689, 20.409], [-4.889, 7.74, 23.046], [-0.874, 5.728, 23.068], [-6.92, 3.678, 23.024], [-2.896, 1.67, 23.042], [-3.898, 4.688, 23.02], [0.117, 2.678, 23.025], [-1.879, 8.719, 23.054], [2.132, 6.716, 23.069], [-2.872, 6.762, 25.636], [1.143, 4.743, 25.671], [-4.904, 2.632, 25.647], [-0.925, 0.65, 25.676], [-5.889, 5.693, 26.146], [-1.895, 3.708, 26.237], [-3.877, 9.726, 26.508], [0.094, 7.696, 26.55], [-2.995, 6.906, 29.52], [1.138, 4.641, 29.122], [-4.839, 2.597, 29.3], [-0.936, 0.775, 29.166]]}, "structure_relaxed_in_r2scan": {"lattice_angstrom": [[4.015, 8.029, 0.0], [-8.029, 4.015, 0.0], [-2.078, 3.383, 45.931]], "species": ["Sb", "Sb", "Sb", "Sb", "As", "As", "La", "As", "La", "La", "La", "La", "As", "As", "As", "Al", "La", "Al", "Al", "Al", "Al", "As", "As", "As", "As", "As", "Ga", "Ga", "Ga", "Ga", "Ga", "As", "As", "As", "As", "As", "Al", "Al", "Al", "Al", "Al", "As", "As", "As", "As", "As", "Ga", "Ga", "Ga", "Ga", "Ga", "As", "As", "As", "As", "As", "Al", "Al", "Al", "Al", "Al", "As", "As", "As", "As", "As", "Ga", "Ga", "Ga", "Ga", "Ga", "As", "As", "As", "As", "As", "Al", "Al", "Al", "Al", "Al", "As", "As", "As", "As", "As", "La", "Ga", "Ga", "La", "La", "Ga", "Ga", "Ga", "As", "As", "As", "As", "La", "La", "La", "La", "La", "Sb", "Sb", "Sb", "Sb", "La", "La", "La", "La", "La", "La", "La", "La", "Sb", "Sb", "Sb", "Sb", "La", "La", "La", "La", "La", "La", "La", "La", "Sb", "Sb", "Sb", "Sb", "La", "La", "La", "La", "La", "La", "La", "La"], "cartesian_positions_angstrom": [[-3.951, 2.266, -16.607], [-0.092, 0.673, -16.59], [-2.074, 6.608, -15.874], [2.084, 4.256, -15.523], [-6.505, 3.56, -14.607], [1.836, 7.907, -13.736], [-4.217, 1.993, -13.413], [-2.004, 3.817, -13.364], [0.194, 1.832, -13.273], [-3.881, 6.146, -12.916], [-0.078, 5.912, -12.796], [-4.163, 10.118, -12.513], [-1.931, 8.234, -11.588], [1.816, 3.918, -11.409], [-5.71, 4.077, -11.356], [1.916, 8.362, -11.311], [-2.049, 3.321, -10.26], [-2.02, 6.376, -10.04], [1.885, 6.031, -9.934], [-1.88, 10.105, -9.897], [-6.02, 6.013, -9.837], [-0.035, 1.958, -8.534], [-4.027, 10.025, -8.622], [-0.084, 6.007, -8.492], [-3.961, 6.046, -8.514], [0.057, 9.965, -8.474], [-0.01, -0.019, -7.135], [0.01, 3.936, -7.085], [-3.998, 8.052, -7.108], [-4.029, 3.97, -7.083], [-0.003, 8.007, -7.039], [-6.045, 4.013, -5.677], [2.021, 4.028, -5.672], [2.027, 8.019, -5.663], [-2.009, 4.011, -5.665], [-2.018, 8.033, -5.652], [-2.007, 10.037, -4.256], [-6.022, 6.022, -4.256], [2.007, 6.022, -4.256], [-2.007, 2.007, -4.256], [-2.007, 6.022, -4.256], [0.0, 10.037, -2.844], [-4.015, 6.022, -2.844], [-4.015, 10.037, -2.844], [0.0, 2.007, -2.844], [0.0, 6.022, -2.844], [-4.015, 4.015, -1.422], [-4.015, 8.029, -1.422], [0.0, 0.0, -1.422], [0.0, 4.015, -1.422], [0.0, 8.029, -1.422], [-6.022, 4.015, 0.0], [2.007, 4.015, 0.0], [2.007, 8.029, 0.0], [-2.007, 4.015, 0.0], [-2.007, 8.029, 0.0], [-2.007, 10.037, 1.411], [-6.022, 6.022, 1.411], [2.007, 6.022, 1.411], [-2.007, 2.007, 1.411], [-2.007, 6.022, 1.411], [0.0, 10.037, 2.822], [-4.015, 6.022, 2.822], [-4.015, 10.037, 2.822], [0.0, 2.007, 2.822], [0.0, 6.022, 2.822], [-4.015, 4.015, 4.245], [-4.015, 8.029, 4.245], [0.0, 0.0, 4.245], [0.0, 4.015, 4.245], [0.0, 8.029, 4.245], [-6.009, 4.0, 5.661], [2.019, 4.004, 5.683], [1.994, 8.057, 5.642], [-2.022, 4.017, 5.684], [-2.006, 8.024, 5.657], [1.93, 6.079, 7.025], [-1.979, 10.022, 7.07], [-2.115, 6.04, 7.094], [-2.035, 1.987, 7.086], [-5.943, 5.976, 7.084], [-4.041, 9.993, 8.425], [-0.088, 5.981, 8.534], [0.033, 2.062, 8.46], [-0.009, 10.05, 8.597], [-4.03, 5.996, 8.694], [1.926, 4.129, 9.8], [-7.369, 3.984, 9.68], [0.472, 7.988, 9.978], [-1.949, 3.849, 10.172], [-2.382, 8.153, 10.301], [-5.002, 3.873, 10.478], [2.602, 7.865, 11.1], [0.697, 1.87, 11.662], [-2.069, 5.924, 12.386], [2.301, 5.574, 12.46], [-1.797, 1.851, 12.727], [-1.839, 9.861, 12.828], [0.182, 7.75, 13.254], [-3.842, 11.678, 13.813], [-3.868, 3.892, 13.581], [0.083, 3.879, 13.73], [-3.848, 7.905, 13.942], [-6.048, 5.789, 15.924], [-2.062, 3.811, 16.417], [-4.085, 9.812, 16.582], [-0.058, 7.715, 16.534], [-3.066, 6.743, 17.249], [0.977, 4.734, 17.234], [-5.074, 2.699, 17.081], [-1.11, 0.835, 17.143], [-0.063, 7.773, 19.769], [-4.08, 9.783, 19.79], [-2.062, 3.766, 19.707], [-6.078, 5.778, 19.615], [-3.088, 6.762, 20.581], [0.942, 4.748, 20.578], [-5.074, 2.783, 20.522], [-1.049, 0.765, 20.537], [-5.079, 7.801, 23.131], [-1.05, 5.829, 23.136], [-7.094, 3.758, 23.094], [-3.105, 1.702, 23.096], [-4.062, 4.758, 23.112], [-0.046, 2.747, 23.101], [-2.083, 8.79, 23.122], [1.951, 6.77, 23.137], [-3.045, 6.828, 25.694], [0.96, 4.816, 25.715], [-5.1, 2.703, 25.682], [-1.093, 0.705, 25.697], [-6.064, 5.776, 26.311], [-2.083, 3.744, 26.322], [-4.056, 9.782, 26.658], [-0.098, 7.786, 26.676], [-3.161, 7.011, 29.48], [0.937, 4.66, 29.239], [-5.038, 2.657, 29.382], [-1.113, 0.863, 29.21]]}}], "notes_on_the_results": {"notes": ["in cell 1 the two interfaces together are rich in the semiconductor's anions, as the search could choose among a face's endings and add atoms; a real contact with fewer to draw on could have another barrier", "in its cell the two crystals have mixed, so the interface isn't abrupt: the barrier there is that of the mixed layer found, and not of the contact's own crystal and face, and the interface energy includes the heat of that reaction, as far as this thin cell and short search let it go", "the search could add or remove atoms at the chemical potentials given, as if from a reservoir, and the interface energy includes what that gained; had the two crystals been their only source, with pure elements left over or the alloy's proportions shifted, the same cells would give −0.58 J/m², or less if those elements reacted in turn", "along (001) this ordered alloy is a stack of pure planes, and the search tried only three of each face's four endings, so which parent compound's layer meets the contact, and a surplus of up to a plane, may come from that limit or from only a slight preference"]}, "run_times": ["structure search with the learned potential PET-MAD (139 atoms): 553 s on 16 vCPUs (AMD EPYC).", "r²SCAN relaxation in our DFT code (139 atoms): 816 s on 16 vCPUs (AMD EPYC).", "r²SCAN single point in our DFT code (139 atoms): 1,228 s on 60 vCPUs (Intel Xeon)."]}